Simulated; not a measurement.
{"formula": "NaUBr5", "space_group": "C2/c", "property": "electric field gradients and quadrupole couplings", "method": {"name": "r²SCAN+U (U = 1 eV on uranium)", "program": "dft", "known_error": "In our tests on 74 crystals, none a known magnet or with a U, 83 quadrupole couplings lay typically 10% from the measured ones, but small ones can be far off, and in four salts with nearly degenerate d orbitals Fe's Mössbauer splittings were mostly 1.6 to 3 times too large."}, "notes": ["The gradients are for atoms at rest. Vzz is the tensor's principal value of largest size. A coupling is the size of eQVzz/h, for the isotope's tabulated quadrupole moment Q (Stone, IAEA, INDC(NDS)-0833, 2021). A site's number counts its element's sites in the structure's order.", "Spin–orbit coupling is left out, which can move the gradients at and beside U. In our tests it moved some heavy elements' by next to nothing, and Bi's in Bi₂Se₃ by over half.", "The gradients are those of the magnetic state, whose order, uneven filling of the orbitals or slight distortion can give a site a gradient or an asymmetry that the structure's symmetry forbids. Where it makes a site's atoms differ, the largest is given. An NQR line leaves out the hyperfine field of that order, which would split it.", "The remaining notes are on the crystal's structure and ground state.", "The ground state's moments on uranium are the spins alone, without the orbital moments that spin–orbit coupling brings. The real moments on uranium, and their order, may be quite different, or they may vanish.", "In our tests on UO₂, CeO₂ and CeF₃, the gap in r²SCAN+U was about 1 to 3 eV too narrow (against the measured gaps in Chen and Kaltsoyannis, J. Phys. Chem. C 126, 11426, 2022; Lukens et al., Chemical Science, 2023; and Itoh et al., Journal of Luminescence, 2009).", "With spin–orbit coupling a gap in r²SCAN+U is usually too narrow, so it needn't be nearer the real one than the gap without.", "r²SCAN+U can choose the wrong magnetic order, or give one to a crystal that really has none."], "caution": "Some of these results are doubtful; see the notes after them.", "values": {"sites": {"Na": {"Vzz_1e21_V_per_m2": -0.62, "asymmetry": 0.98, "isotope": "23Na", "quadrupole_coupling_size_MHz": 1.56, "highest_NQR_line_MHz": 0.894}, "U": {"Vzz_1e21_V_per_m2": null}, "Br1": {"Vzz_1e21_V_per_m2": 19.5, "asymmetry": 0.32, "Vzz_axis": "towards a neighbouring U", "isotope": "79Br", "quadrupole_coupling_size_MHz": 145, "highest_NQR_line_MHz": 73.9}, "Br2": {"Vzz_1e21_V_per_m2": 8.98, "asymmetry": 0.11, "Vzz_axis": "towards a neighbouring U", "isotope": "79Br", "quadrupole_coupling_size_MHz": 67.0, "highest_NQR_line_MHz": 33.6}, "Br3": {"Vzz_1e21_V_per_m2": -7.81, "asymmetry": 0.98, "isotope": "79Br", "quadrupole_coupling_size_MHz": 58.3, "highest_NQR_line_MHz": 33.5}}}, "structure": {"cell": {"a": 10.697, "b": 9.488, "c": 11.151, "beta": 115.07}, "sites": [["Na", "4e", 0, 0.0889, 0.25], ["U", "4c", 0.25, 0.25, 0], ["Br", "4e", 0, 0.7522, 0.25], ["Br", "8f", 0.0953, 0.3207, 0.133], ["Br", "8f", 0.2008, -0.0311, 0.0205]], "relaxed_in": "r²SCAN+U (U = 1 eV on uranium)", "starting_structure": "a calculated one from the Alexandria database"}, "ground_state": {"method": "r²SCAN+U", "program": "dft", "energy_above_hull_meV_per_atom": 47, "magnetic_order": "antiferromagnetic", "kind_of_order_is_decided_in_this_method": false}, "notes_on_the_results": {"notes": ["In 10²¹ V/m², Vzz comes out as +24.7 (asymmetry 0.10) at U. That isn't given as a value, since the f shell may be partly filled, and this calculation can't be relied on for which of its orbitals are filled.", "By Löwdin's projections, Br1's p orbital along the axis of Vzz holds 1.65 electrons, and the two across it 1.86 each on average; Br2's p orbital along the axis of Vzz holds 1.70 electrons, and the two across it 1.82 each on average; Br3's p orbital along the axis of Vzz holds 1.84 electrons, and the two across it 1.76 each on average. These counts move charge from anions to cations, so they compare only between sites with like neighbours, and to about 0.03 electron. In our tests such counts followed large changes of a gradient, but not always those of about 10%.", "Where the asymmetry is near 1, Vzz's sign and axis say little.", "The remaining notes are on the crystal's structure and ground state.", "The crystal's relaxation moved far from the starting structure.", "Started from a learned potential's guess instead, DFT relaxes the crystal into another form, with space group C2/c and 39.20 Å³ per atom, which is 5 meV per atom lower, and which the energy above the hull doesn't count.", "The electrons with a U may settle in several states, and this is the lowest that a search found in this cell."]}, "run_times": {"this_property": ["r²SCAN+U single point with electric field gradients (14 atoms, 96 k-points, spin-polarised): 2.2 min on 16 vCPUs (Intel Xeon).", "r²SCAN+U single point (14 atoms, 96 k-points, spin-polarised): 91 s on 16 vCPUs (Intel Xeon).", "Together these used 60 vCPU-minutes."]}}